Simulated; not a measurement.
{"formula": "CsRbPb2Sb2", "space_group": "P3m1", "property": "spin–orbit splittings at the band edges", "method": {"name": "r²SCAN with spin–orbit coupling", "program": "dft", "known_error": "In our tests on 11 semiconductors with no atom heavier than tellurium, r²SCAN's split-off energies were typically 5% under the measured ones (in Carrier and Wei, arXiv:cond-mat/0403409), while its gaps are usually too narrow, and its spin splittings have had only one test against measurement (Sakano et al., arXiv:1205.3005)."}, "notes": ["The bands, and so the gap, were made self-consistent with spin–orbit coupling, with no atom moved.", "Coordinates of k are in the reciprocal axes of the conventional cell.", "The remaining notes are on the crystal's structure and ground state.", "The ground state's two gaps alone don't show whether spin–orbit coupling has inverted the bands.", "Without spin–orbit coupling, the gap in r²SCAN+rVV10 of a compound of Pb, Bi or Po can be far wider than the real one, as it is in PbTe and Bi₂Te₃.", "With spin–orbit coupling a gap in r²SCAN+rVV10 is usually too narrow, unless the bands are inverted, so it needn't be nearer the real one than the gap without."], "caution": "Some of these results are doubtful; see the notes after them.", "values": {"r²SCAN_gap_without_the_coupling_eV": 0.6, "r²SCAN_gap_with_the_coupling_eV": 0.25, "valence_top_at": "near k = (0.04, 0.04, 0)", "conduction_bottom_at": "near k = (0.03, 0.03, 0)", "valence_spin_splitting_meV": 230, "conduction_spin_splitting_meV": 360}, "structure": {"cell": {"a": 4.591, "c": 13.497}, "sites": [["Cs", "1a", 0, 0, 0], ["Rb", "1b", "1/3", "2/3", 0.5007], ["Pb", "1c", "2/3", "1/3", 0.2159], ["Pb", "1c", "2/3", "1/3", 0.7013], ["Sb", "1a", 0, 0, 0.3211], ["Sb", "1b", "1/3", "2/3", 0.8065]], "relaxed_in": "r²SCAN+rVV10", "starting_structure": "a calculated one from the Open Quantum Materials Database"}, "ground_state": {"method": "r²SCAN+rVV10", "program": "dft", "energy_above_hull_meV_per_atom": 14, "magnetic_order": "none"}, "notes_on_the_results": {"notes": ["In so narrow a gap the coupling may have inverted the bands, which this calculation doesn't check.", "Without the coupling, neither edge is a threefold level that lies clear of the other bands, so no split-off energy is given.", "Spins at the valence edge: the band's two branches lie 227 meV apart. The edge lies 0.114 Å⁻¹ from Γ, where time reversal makes them meet, and 445 meV higher than the band there. That is more than the splitting, so the edge has been moved by something else, and no linear coefficient describes it.", "Spins at the conduction edge: the next level's spin isn't opposed to the edge's. The edge and the nearest level with an opposed spin lie 361 meV apart. The edge lies 0.086 Å⁻¹ from Γ, where time reversal makes them meet, and 149 meV lower than the band there. At Γ another level lies only 36 meV away, so no one linear coefficient describes it. In the directions that were tried, a step of 0.004 Å⁻¹ parts the two levels nearest the gap as an α of up to 1.78 eV Å would, which doesn't count."]}, "run_times": {"this_property": ["r²SCAN single point, 2 runs (6 atoms): 6 s (50 k-points) and 11 s (192 k-points) on 4 vCPUs (Intel Xeon).", "r²SCAN single point with band energies, 5 runs (6 atoms, 144 k-points): from 9 s (bands at 3 k-points) to 20 s (bands at 70 k-points) on 4 vCPUs (Intel Xeon), summing to 67 s.", "r²SCAN+SOC single point with band energies (6 atoms, 72 k-points, with a search for the band edges over many further k-points): 36 s on 16 vCPUs (Intel Xeon).", "Together these used 15 vCPU-minutes."]}}